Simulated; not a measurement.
{"formula": "BaMoO3", "space_group": "Cm", "property": "altermagnetism and spin splitting", "method": {"name": "r²SCAN+U (U = 2.7 eV on Mo)", "program": "dft", "known_error": "Its classing of a given order agreed with a second analysis for all 137 antiferromagnets in our tests, so it is as sure as the calculated order and structure."}, "notes": ["The remaining notes are on the crystal's structure and ground state.", "The gap in r²SCAN+U may be too narrow, but a U on Mo or W can also open a gap in a crystal that is really a metal.", "r²SCAN+U can choose the wrong magnetic order, or give one to a crystal that really has none.", "With a U, an order of the d orbitals can distort a crystal far more than it really does."], "caution": "The crystal's structure or ground state is in some doubt; see the notes after the results.", "values": {"is_altermagnet": false, "largest_spin_moment_within_a_sphere_μB": 0.99}, "structure": {"cell": {"a": 10.257, "b": 5.889, "c": 8.019, "beta": 115.58}, "sites": [["Ba", "2a", 0, 0, 0], ["Ba", "2a", 0.2111, 0, 0.6348], ["Ba", "2a", 0.429, 0, 0.2773], ["Mo", "2a", 0.592, 0, 0.7829], ["Mo", "2a", 0.7151, 0, 0.1356], ["Mo", "2a", 0.8324, 0, 0.4936], ["O", "2a", 0.4947, 0, 0.9573], ["O", "2a", 0.7038, 0, 0.6361], ["O", "2a", 0.9329, 0, 0.3142], ["O", "4b", 0.1905, 0.2698, 0.3091], ["O", "4b", 0.234, 0.2636, 0.9662], ["O", "4b", 0.4606, 0.2539, 0.6392]], "relaxed_in": "r²SCAN+U (U = 2.7 eV on Mo)", "starting_structure": "a calculated one from the Open Quantum Materials Database"}, "ground_state": {"method": "r²SCAN+U", "program": "dft", "energy_above_hull_meV_per_atom": 107, "magnetic_order": "antiferromagnetic"}, "notes_on_the_results": {"notes": ["In the calculated order, spins are opposed in all of the Mo1–Mo2 pairs at 2.55 Å and in all of the Mo2–Mo3 pairs at 2.59 Å. An element's sites are numbered as they come in the structure. The real crystal's pattern can be another.", "It isn't an altermagnet, since a translation takes one spin's atoms to the other's, which makes the two spins' bands the same at every k-point. None of the orders that were searched is one.", "The remaining notes are on the crystal's structure and ground state.", "The crystal's relaxation began in space group R-3m with 15 atoms in the primitive cell, and didn't keep that symmetry.", "The crystal lies 107 meV per atom above another structure of this formula, one built by analogy with a form of SrMoO₃, in space group P4/mmm.", "Another structure of this formula, one from the Materials Project in space group P4/mmm, lies 87 meV per atom below the crystal.", "A U works against bonds between atoms of Mo or W, and favours moments in their place: in our tests with r²SCAN, it removed the pairs of MoO₂'s measured structure, and took the real La₂Mo₂O₇ from 9 to 67 meV per atom above the hull. This crystal has such bonds, so its energy above the hull is probably too high. Here such atoms have moments and lie near enough to bond, so those moments, the structure and any gap may be false."]}}